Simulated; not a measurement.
{"formula": "LaSc5Ag4", "space_group": "P4/mmm", "property": "orbital make-up of the electronic states", "method": {"name": "r²SCAN, with Löwdin's projections of the states", "program": "our DFT code", "known_error": "In our tests on 61 crystals, our DFT code and VASP agreed within 0.05 eV on a centre and 1 point on a share nine times in ten, but another choice of orbitals often changes a share by 10 to 60% of itself, and typically moves a centre by 0.1 eV, or by 0.3 for an early metal's d and 0.7 for a metal's p."}, "notes": ["Our DFT code projects the states on free atoms' orbitals, made orthogonal by Löwdin's method, and our own script averages over energy, so counts and shares are approximate.", "A shell's centre is the mean energy of the middle 80% of its filled states, over all its element's atoms, and its marks are the means around their 10% and 90% points. Its count includes its share of the bonds, so a formally empty shell has one too.", "Energies are from the Fermi level, and states are counted down to −12 eV, or −17 for La 5d and Sc 3d. A shell may have gaps between its marks, so its centre is a mean and needn't be a level. Weight in a distant band can pull a mark far out, and the centre too.", "Densities of states are of both spins, and are converged to about 5%, except beside narrow peaks and in dips. Those at the Fermi level are averaged over about 0.1 eV, so beside a steep edge they take in its tail.", "The rest of the states lies in shells that aren't named, such as most elements' outer s, or in no orbital, as between the atoms. Most metals' empty p shells aren't projected on, so their neighbours' counts and shares take in part of that weight.", "The d shells of La and Sc are wide enough to take in part of the neighbours' states, so their weight in the filled states and at the Fermi level can be too high.", "The f shell of La is empty in the free atom, so its count is mixed in from other states, and its weight in the filled states and at the Fermi level depends much on the projection."], "values": {"filled_shells": {"La 5d": {"electrons_per_atom": 2.7, "centre_eV": -0.94, "lower_mark_eV": -2.2, "upper_mark_eV": -0.2}, "La 4f": {"electrons_per_atom": 0.1, "centre_eV": -0.5, "lower_mark_eV": -1.4, "upper_mark_eV": -0.1}, "Sc 3d": {"electrons_per_atom": 1.8, "centre_eV": -1.51, "lower_mark_eV": -5.2, "upper_mark_eV": -0.2}, "Ag 4d": {"electrons_per_atom": 9.7, "centre_eV": -5.35, "lower_mark_eV": -5.8, "upper_mark_eV": -4.7}}, "states_at_the_fermi_level_per_eV_per_atom": 0.86, "mean_states_per_eV_per_atom_in_ranges_from_the_fermi_level": {"−1.5 to 0 eV": 0.76, "−0.3 to 0 eV": 0.94, "0 to 0.3 eV": 1.02, "0 to 1.5 eV": 1.29}, "shares_at_the_fermi_level_percent": {"Sc 3d": 58, "La 5d": 16, "Ag 4d": 3, "La 4f": 2, "the rest": 22}, "states_at_the_fermi_level_per_eV_per_atom_of_its_element": {"La 5d": 1.37, "La 4f": 0.18, "Sc 3d": 1.0, "Ag 4d": 0.062}}, "structure": {"cell": {"a": 3.42, "c": 18.929}, "sites": [["La", "1a", 0, 0, 0], ["Sc", "1d", 0.5, 0.5, 0.5], ["Sc", "2h", 0.5, 0.5, 0.1405], ["Sc", "2h", 0.5, 0.5, 0.3196], ["Ag", "2g", 0, 0, 0.228], ["Ag", "2g", 0, 0, 0.4109]], "relaxed_in": "r²SCAN", "starting_structure": "a calculated one from the Alexandria database"}, "ground_state": {"method": "r²SCAN", "program": "our DFT code", "energy_above_hull_meV_per_atom": 38, "magnetic_order": "none"}, "notes_on_the_results": {"notes": ["Within 1.5 eV of the Fermi level the density of states, per eV and atom and averaged over about 0.1 eV, is highest (1.91) at +0.55 eV. It stays above half of that from +0.08 to +0.83 eV. Within 1.5 eV of the Fermi level it is lowest (0.43) at the lower end of that range."]}, "run_times": {"this_property": ["Our DFT code, r²SCAN single point with density of states (10 atoms, 300 k-points, 1,444-point k-mesh for the density of states): 21 s on 16 vCPUs (AMD EPYC)."]}}